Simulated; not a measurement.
{"formula": "MnNbF6", "space_group": "Fm-3m", "property": "vacancy", "of": {"defect": "F vacancy", "charge": 0}, "method": {"name": "r²SCAN+U (U = 1.7 eV on Mn) supercell, relaxed in a fixed cell", "program": "dft", "known_error": ""}, "notes": ["It is in an antiferromagnetic supercell of 64 atoms that repeats every 11.6 Å.", "With a U, the energy of elemental F has a shift that is fitted to measured formation enthalpies.", "In the compound the chemical potential of F is at most its element's, and wherever it is lower, the vacancy costs less by as much.", "Only the neutral defect was calculated, though in a crystal with a gap a charged one may cost less.", "The remaining notes are on the crystal's structure and ground state.", "r²SCAN+U can choose the wrong magnetic order, or give one to a crystal that really has none."], "caution": "The crystal's structure or ground state is in some doubt; see the notes after the results.", "values": {"formation_energy_with_its_atom_put_in_its_element_eV": 5.8, "element_as": "F₂'s fitted energy", "change_of_net_moment_muB": 1.0}, "structure": {"cell": {"a": 8.183}, "sites": [["Mn", "4a", 0, 0, 0], ["Nb", "4b", 0.5, 0.5, 0.5], ["F", "24e", 0.2576, 0, 0]], "relaxed_in": "r²SCAN+U (U = 1.7 eV on Mn)", "starting_structure": "a calculated one from the Materials Cloud three-dimensional crystals database, as copied in the data set Massive Atomic Diversity"}, "ground_state": {"method": "r²SCAN+U", "program": "dft", "energy_above_hull_meV_per_atom": 7, "magnetic_order": "antiferromagnetic"}, "notes_on_the_results": {"notes": ["A magnetic order or a slight distortion makes its F atoms unlike, and this is the cheapest that was calculated.", "Relaxing moves the nearest atoms: 1 Nb by 0.20 Å outwards; 1 Mn by 0.20 Å outwards. The distances that shorten by 0.4 Å or more, to under 3.6 Å, are 1 F–F from 4.09 to 3.34 Å and 1 F–F from 4.10 to 3.59 Å. One further F atom moves by 0.8 Å.", "The crystal's gap in r²SCAN+U is 0.68 eV, and the vacancy leaves 1.0 electrons in it, about 0.2 eV above the valence band.", "Taken as a simple anion's, the vacancy frees one electron. A U can hold it on single atoms, so relaxations were started with it on chosen atoms, and with none chosen. In the lowest, no single atom with a U takes up much of it. Of the three starts, one ended in that state. The start on 1 Mn at 2.2 Å ended with it on no single atom with a U, 0.20 eV higher. The start with none chosen ended with it on no single atom with a U, 0.20 eV higher. Other placements may be lower.", "A learned potential (PET-OMat) finds the crystal itself ready to distort, which may be its own error, so DFT started from the undistorted crystal. Other minima weren't looked for, and one may be lower. Also relaxed: another F, 0.25 eV higher (its largest move is F's 0.25 Å).", "The remaining notes are on the crystal's structure and ground state.", "The crystal lies 7 meV per atom above another structure of this formula, a measured one (COD 1507759) in space group R-3.", "In its magnetic order, a distortion strains the crystal by up to 0.2% and shifts atoms by up to 0.05 Å, which is averaged out in the structure that is given.", "The crystal has moments on Nb, which has no U, and in our tests on such compounds the gap in r²SCAN+U was typically a third of HSE06's."]}, "run_times": {"this_property": ["The learned potential PET-OMat, relaxations of a supercell with a vacancy (63 atoms, 2 defect positions): 84 s on 16 vCPUs (AMD EPYC).", "r²SCAN+U relaxation in a fixed cell, 7 runs (2×2×2 k-mesh, spin-polarised): from 48 s (63 atoms, 7 steps) to 2.0 min (63 atoms, 13 steps) on 16 vCPUs (AMD EPYC), summing to 11 min.", "r²SCAN+U single point (16 atoms, 32 k-points, spin-polarised): 15 s on 4 vCPUs (Intel Xeon).", "r²SCAN+U single point, 3 runs (spin-polarised): from 11 s (16 atoms, 300 k-points) to 3.3 min (64 atoms, 75 k-points) on 16 vCPUs (AMD EPYC), summing to 6.5 min.", "Together these used 4.9 vCPU-hours.", "Its runs, timed or not, include those on the perfect crystal, but not any shared ones behind its element's energy."]}}